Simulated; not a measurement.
{"material": "amorphous SiO₂/largely crystalline HfO₂ with an oxide layer of 50% Mo and 50% Pr", "family": "dipole layers between amorphous silica and largely crystalline hafnia", "design": {"dopant": "Pr", "codopant": "Mo", "share": 50}, "added_cations_1e14_per_cm2": {"Mo": 3.63, "Pr": 3.63}, "method": "Learned potentials made this structure. NEP89 quenched the two films, and PET-MAD relaxed them, and then, with every mass set to 25 u, melted the middle of the stack at 5000 K, held it at 3200 K for 4.5 ps, cooled it to 1400 K in 9 ps and then to 100 K, and relaxed it. r²SCAN in our DFT code at 500 eV (PAW, Γ point, dipole correction) then relaxed it for up to 12 steps, towards 0.12 eV/Å. Atoms tagged 0 stayed where the potentials put them, and those tagged 2 moved as one body. The undoped stacks' and crystalline oxides' values were calculated beforehand in our DFT code, with the same PAW files. A threshold shift is the vacuum step of a blank, which is the same stack with a layer of HfO₂, less this stack's. The learned potential is poor for open 4f shells, so it melted La in place of Pr, and only the DFT relaxation tells the two apart. There Pr is trivalent, with its 4f electrons held in the core, so their levels are left out of the gap.", "check_against_measurements": "This method missed its check: for six elements, differences between mean shifts were 0.32 V off, where 0.25 was allowed and predicting no change gives 0.44. That supports a large change's direction, and not its size. The other quantities are unchecked. No measured shift was compared for Mo. No measured shift was compared for Pr.", "limits": "There is no silicon channel, gate metal or fixed charge, and the layer was put at the interface by hand. The potentials have no explicit long-range electrostatics. PET-MAD's energies favour large dipoles more than r²SCAN's do, so it probably exaggerates differences between layers. The slab's free faces can set its gap. The melt's height is fixed by an assumed volume for each oxide, which the added thickness mostly repeats.", "note": "This is one small glass. Its step scatters from glass to glass by 0.6 to 1.2 V, depending on the layer, so only the mean of many is a prediction. A state's shares are as our DFT code divides it among the atoms, and another division would give other shares.", "caution": "Some of these results are doubtful; see the notes after them.", "zero_of_the_shifts": "The blank only adds HfO₂ to HfO₂, which should shift nothing, yet its vacuum step lies 0.26 ± 0.05 V from that of the stack with no layer, for an unknown cause. So the zero of these shifts is unsure by about that much, and those from the blank were mostly more negative than the measured ones.", "threshold_shift_of_all_cells_V": {"mean": -0.447, "standard_error": 0.077, "cells": 127, "mean_from_the_stack_with_no_layer": -0.185}, "r2SCAN": {"vacuum_step_hafnia_less_silica_eV": -1.637, "slab_gap_eV": 2.767, "highest_filled_state_shares": {"Si": 0.0, "O": 0.95, "Hf": 0.05, "Mo": 0.0, "Pr": 0.0}, "lowest_empty_state_shares": {"Si": 0.0, "O": 0.36, "Hf": 0.02, "Mo": 0.58, "Pr": 0.04}, "threshold_shift_V": -0.204, "largest_force_left_eV_per_angstrom": 0.104, "dopants": {"Mo": {"effective_coordination_number": 3.97, "oxygen_bond_angstrom": 1.783, "share_of_its_oxygens_on_Si": 0.06, "share_of_its_oxygens_on_Hf": 0.35}, "Pr": {"effective_coordination_number": 5.48, "oxygen_bond_angstrom": 2.404, "share_of_its_oxygens_on_Si": 0.17, "share_of_its_oxygens_on_Hf": 0.33}}, "Si_O_Si_bridges": 46, "oxygens_on_one_Si": 4, "O_O_bonds": 0}, "structure_from_the_learned_potentials": {"cell_angstrom": [10.5, 10.5, 30.0], "elements": "Si O O O O Si Si O O O Si O Si O O Si Si O Si Si O O O O O O O Si O O Si O O O O O O O Si O Si Si O O Si O Si O O O O Si O O O O Si O O O Si O O Si O O Si O O Si Si Si O O O O Hf O O Hf Hf O O O O O Hf O O O O O Hf O O O Hf O O O O O O Hf O O Hf Hf Hf O O O O O Hf O O Hf Hf Hf O O Hf O O Hf O O O O Hf Hf O O Hf O Hf O Hf Hf O Hf Hf O O O O O Mo O Pr O Pr O O O O O O Mo Pr O O Mo O Mo O O O Pr", "tags": "11111010010010001101010101001101001111001001101010010010000111100101101111211121121112111212112221221111212212122111111222222121212211222212222211111111111111111111111111", "positions_angstrom": [[8.691, 2.272, 12.48], [6.551, 6.185, 10.326], [2.84, 8.72, 11.364], [10.065, 1.798, 13.157], [8.783, 3.424, 15.583], [1.683, 9.349, 5.812], [9.877, 7.845, 10.1], [3.358, 4.165, 8.407], [4.925, 0.256, 5.569], [8.949, 9.63, 12.88], [9.61, 0.079, 5.996], [5.833, 0.377, 8.036], [4.686, 2.549, 10.786], [0.012, 7.313, 8.688], [5.95, 8.423, 5.24], [5.747, 9.278, 8.306], [7.752, 2.675, 9.781], [3.944, 3.928, 11.282], [7.364, 8.308, 6.084], [6.178, 0.768, 12.692], [2.105, 6.207, 7.655], [1.522, 3.201, 12.064], [8.967, 1.576, 5.818], [1.516, 0.416, 12.107], [4.511, 8.769, 7.361], [5.63, 8.678, 9.814], [7.072, 8.589, 7.667], [4.584, 9.181, 5.766], [6.875, 0.02, 11.421], [0.452, 8.45, 11.14], [1.116, 0.447, 8.117], [4.922, 1.613, 12.085], [8.209, 4.13, 6.508], [3.106, 8.949, 5.089], [6.377, 7.881, 16.187], [9.195, 6.522, 10.764], [6.141, 2.698, 10.041], [7.147, 8.063, 12.002], [8.014, 2.541, 6.74], [8.266, 6.064, 8.408], [8.033, 9.385, 11.597], [0.682, 6.831, 7.283], [0.907, 7.991, 6.205], [8.731, 9.033, 10.142], [6.002, 7.562, 10.972], [1.533, 2.036, 8.102], [1.188, 1.816, 12.905], [8.243, 2.182, 8.312], [1.645, 4.823, 10.055], [2.145, 10.183, 7.124], [6.48, 2.259, 6.332], [1.54, 9.663, 11.067], [10.131, 0.107, 7.553], [10.202, 5.732, 6.627], [7.354, 1.788, 13.245], [7.892, 6.78, 5.915], [8.597, 5.654, 6.859], [3.987, 2.076, 7.142], [8.492, 9.428, 5.676], [8.249, 4.164, 10.066], [2.38, 4.43, 11.468], [3.462, 6.636, 9.806], [8.628, 1.887, 10.91], [5.31, 1.259, 6.773], [0.48, 10.253, 5.118], [3.625, 1.911, 9.727], [3.064, 2.584, 8.34], [1.354, 10.32, 9.592], [4.771, 7.22, 11.943], [2.675, 5.5, 8.975], [3.278, 7.146, 11.361], [8.044, 5.724, 9.942], [8.676, 0.281, 19.145], [3.386, 1.359, 16.375], [1.947, 9.322, 23.098], [0.405, 4.85, 14.46], [7.21, 9.498, 19.651], [3.693, 2.665, 21.001], [8.945, 9.322, 23.096], [3.844, 9.546, 19.439], [3.64, 4.132, 19.61], [3.697, 8.996, 24.91], [3.882, 5.403, 21.235], [3.566, 9.511, 17.442], [0.211, 0.305, 21.26], [1.942, 1.35, 22.896], [0.213, 4.218, 19.551], [0.18, 5.455, 21.235], [1.956, 2.985, 19.218], [5.446, 4.071, 23.096], [3.971, 4.036, 17.427], [8.947, 4.074, 23.1], [5.373, 6.863, 20.838], [7.199, 0.212, 21.286], [3.696, 1.303, 24.85], [0.195, 6.555, 24.861], [3.698, 10.435, 23.38], [8.921, 5.452, 19.379], [7.196, 6.554, 24.856], [1.947, 4.074, 23.095], [2.125, 0.215, 19.091], [7.282, 2.707, 21.059], [3.533, 7.936, 20.63], [5.488, 1.652, 20.813], [0.199, 3.744, 24.909], [1.994, 5.444, 19.431], [5.446, 7.85, 24.486], [0.195, 10.437, 23.381], [7.281, 4.172, 19.678], [7.195, 3.744, 24.912], [8.94, 2.944, 19.08], [0.195, 8.998, 24.909], [8.944, 1.35, 22.9], [2.313, 6.197, 16.226], [6.69, 6.932, 17.81], [1.373, 7.689, 18.54], [0.178, 2.76, 20.962], [9.044, 1.488, 20.776], [8.895, 6.9, 20.792], [8.945, 7.85, 24.487], [8.947, 6.602, 22.902], [3.697, 6.554, 24.858], [5.445, 2.599, 24.486], [5.444, 1.349, 22.9], [0.196, 1.304, 24.853], [1.86, 1.507, 20.754], [7.194, 8.995, 24.911], [7.159, 8.034, 21.091], [5.444, 6.597, 22.902], [5.61, 5.704, 19.208], [8.946, 2.599, 24.485], [1.945, 7.851, 24.49], [5.541, 0.248, 19.263], [7.128, 5.455, 21.264], [0.196, 5.189, 23.387], [5.447, 9.321, 23.094], [3.697, 5.188, 23.385], [7.197, 1.303, 24.857], [1.688, 6.951, 20.746], [7.197, 5.186, 23.384], [1.945, 6.602, 22.905], [1.946, 2.599, 24.482], [7.197, 10.437, 23.383], [3.696, 3.745, 24.91], [0.025, 7.979, 20.81], [5.758, 10.31, 13.897], [6.926, 4.817, 17.329], [6.312, 2.028, 16.779], [9.183, 4.609, 14.364], [0.816, 1.682, 17.135], [5.474, 10.219, 16.1], [5.313, 3.984, 15.096], [8.888, 1.476, 17.068], [7.847, 10.206, 16.235], [8.295, 6.08, 14.623], [8.7, 3.921, 12.725], [1.882, 2.017, 14.318], [0.332, 4.855, 17.473], [1.282, 9.782, 16.038], [5.624, 3.663, 16.725], [1.989, 3.547, 15.939], [10.218, 7.401, 16.204], [5.528, 3.116, 19.277], [0.933, 6.606, 17.189], [5.559, 8.237, 19.01], [2.102, 0.336, 17.09], [3.717, 0.171, 21.186], [2.487, 5.937, 12.169], [8.161, 7.875, 18.725], [8.439, 8.53, 14.793]]}, "structure_after_r2SCAN": {"cell_angstrom": [10.5, 10.5, 30.0], "elements": "Si O O O O Si Si O O O Si O Si O O Si Si O Si Si O O O O O O O Si O O Si O O O O O O O Si O Si Si O O Si O Si O O O O Si O O O O Si O O O Si O O Si O O Si O O Si Si Si O O O O Hf O O Hf Hf O O O O O Hf O O O O O Hf O O O Hf O O O O O O Hf O O Hf Hf Hf O O O O O Hf O O Hf Hf Hf O O Hf O O Hf O O O O Hf Hf O O Hf O Hf O Hf Hf O Hf Hf O O O O O Mo O Pr O Pr O O O O O O Mo Pr O O Mo O Mo O O O Pr", "tags": "11111010010010001101010101001101001111001001101010010010000111100101101111211121121112111212112221221111212212122111111222222121212211222212222211111111111111111111111111", "positions_angstrom": [[8.715, 2.285, 12.467], [6.554, 6.191, 10.33], [2.837, 8.72, 11.365], [10.08, 1.805, 13.161], [8.835, 3.461, 15.572], [1.683, 9.349, 5.812], [9.875, 7.853, 10.092], [3.358, 4.165, 8.407], [4.925, 0.256, 5.569], [8.964, 9.665, 12.83], [9.61, 0.079, 5.996], [5.833, 0.377, 8.036], [4.689, 2.576, 10.772], [0.012, 7.313, 8.688], [5.95, 8.423, 5.24], [5.747, 9.278, 8.306], [7.76, 2.687, 9.778], [3.934, 3.948, 11.266], [7.364, 8.308, 6.084], [6.186, 0.798, 12.657], [2.105, 6.207, 7.655], [1.507, 3.197, 12.009], [8.967, 1.576, 5.818], [1.522, 0.42, 12.108], [4.511, 8.769, 7.361], [5.621, 8.68, 9.814], [7.072, 8.589, 7.667], [4.584, 9.181, 5.766], [6.876, 0.046, 11.385], [0.452, 8.454, 11.131], [1.116, 0.447, 8.117], [4.928, 1.651, 12.074], [8.209, 4.13, 6.508], [3.106, 8.949, 5.089], [6.515, 7.972, 16.12], [9.195, 6.532, 10.765], [6.145, 2.722, 10.03], [7.145, 8.09, 11.99], [8.014, 2.541, 6.74], [8.266, 6.064, 8.408], [8.028, 9.407, 11.568], [0.682, 6.831, 7.283], [0.907, 7.991, 6.205], [8.728, 9.036, 10.12], [6.0, 7.568, 10.972], [1.533, 2.036, 8.102], [1.205, 1.832, 12.889], [8.243, 2.182, 8.312], [1.628, 4.837, 10.04], [2.145, 10.183, 7.124], [6.48, 2.259, 6.332], [1.541, 9.669, 11.066], [10.131, 0.107, 7.553], [10.202, 5.732, 6.627], [7.363, 1.817, 13.214], [7.892, 6.78, 5.915], [8.597, 5.654, 6.859], [3.987, 2.076, 7.142], [8.492, 9.428, 5.676], [8.257, 4.174, 10.072], [2.366, 4.438, 11.448], [3.462, 6.631, 9.812], [8.65, 1.9, 10.899], [5.31, 1.259, 6.773], [0.48, 10.253, 5.118], [3.631, 1.918, 9.725], [3.064, 2.584, 8.34], [1.357, 10.322, 9.59], [4.771, 7.216, 11.944], [2.675, 5.5, 8.975], [3.277, 7.148, 11.364], [8.047, 5.732, 9.942], [8.789, 0.356, 19.053], [3.559, 1.477, 16.283], [2.055, 9.441, 22.988], [0.502, 4.819, 14.433], [7.319, 9.586, 19.552], [3.808, 2.779, 20.899], [9.053, 9.441, 22.987], [3.949, 9.638, 19.328], [3.753, 4.24, 19.512], [3.805, 9.115, 24.801], [3.978, 5.52, 21.135], [3.714, 9.603, 17.332], [0.327, 0.413, 21.145], [2.05, 1.468, 22.787], [0.316, 4.311, 19.446], [0.292, 5.563, 21.121], [2.069, 3.088, 19.113], [5.554, 4.189, 22.987], [4.058, 4.103, 17.342], [9.055, 4.193, 22.99], [5.476, 6.967, 20.736], [7.306, 0.312, 21.176], [3.803, 1.422, 24.741], [0.303, 6.674, 24.752], [3.805, 10.554, 23.27], [9.028, 5.528, 19.273], [7.304, 6.673, 24.746], [2.055, 4.193, 22.985], [2.268, 0.322, 18.967], [7.385, 2.806, 20.957], [3.639, 8.042, 20.535], [5.588, 1.742, 20.698], [0.306, 3.863, 24.8], [2.104, 5.546, 19.314], [5.554, 7.968, 24.377], [0.303, 10.556, 23.271], [7.39, 4.255, 19.579], [7.302, 3.863, 24.802], [9.049, 3.021, 18.98], [0.303, 9.116, 24.8], [9.052, 1.469, 22.79], [2.475, 6.285, 16.139], [6.786, 6.995, 17.723], [1.54, 7.81, 18.438], [0.286, 2.863, 20.854], [9.153, 1.586, 20.665], [8.999, 6.996, 20.676], [9.053, 7.969, 24.378], [9.055, 6.72, 22.793], [3.805, 6.673, 24.749], [5.553, 2.717, 24.376], [5.551, 1.468, 22.79], [0.303, 1.423, 24.743], [1.976, 1.608, 20.634], [7.302, 9.114, 24.801], [7.265, 8.143, 21.008], [5.552, 6.716, 22.793], [5.69, 5.777, 19.127], [9.054, 2.718, 24.376], [2.053, 7.97, 24.381], [5.652, 0.326, 19.155], [7.234, 5.559, 21.152], [0.304, 5.308, 23.278], [5.555, 9.439, 22.985], [3.805, 5.306, 23.276], [7.304, 1.422, 24.748], [1.797, 7.054, 20.627], [7.304, 5.305, 23.275], [2.052, 6.72, 22.796], [2.054, 2.718, 24.373], [7.305, 10.556, 23.274], [3.804, 3.864, 24.801], [0.129, 8.076, 20.689], [5.758, 10.335, 13.847], [6.996, 4.872, 17.239], [6.476, 2.047, 16.767], [9.275, 4.613, 14.339], [0.936, 1.746, 17.045], [5.644, 10.305, 16.051], [5.437, 3.95, 15.047], [9.04, 1.531, 16.997], [8.014, 10.254, 16.144], [8.444, 6.119, 14.6], [8.739, 3.935, 12.716], [1.919, 2.081, 14.278], [0.463, 4.954, 17.37], [1.492, 9.884, 15.873], [5.725, 3.664, 16.682], [2.093, 3.618, 15.913], [10.402, 7.508, 16.103], [5.636, 3.19, 19.162], [1.101, 6.7, 17.102], [5.669, 8.315, 18.914], [2.27, 0.433, 16.953], [3.832, 0.283, 21.076], [2.475, 5.938, 12.16], [8.256, 7.926, 18.653], [8.575, 8.536, 14.756]]}, "notes_on_the_results": {"known_limit": "Where our DFT code holds a lanthanide's 4f shell in the core, it uses pslibrary's PAW files with an added f projector. That projector was set by agreement with VASP, so a repeat in VASP isn't wholly independent. "}, "run_times": ["melt and quench of 2 cells with the learned potential PET-MAD, 64 runs (170 atoms): 4,188 to 8,327 s each on 4 vCPUs (AMD EPYC).", "r²SCAN relaxation in our DFT code, 128 runs (170 atoms): 178 to 1,289 s each on 16 vCPUs (AMD EPYC, Intel Xeon).", "HSE06 single point in our DFT code, 4 runs (170 atoms): 519 to 1,327 s each on 16 vCPUs (AMD EPYC, Intel Xeon)."]}